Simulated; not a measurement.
{"formula": "CsGdMo2O8", "space_group": "P2/c", "property": "orbital make-up of the electronic states", "method": {"name": "r²SCAN, with Löwdin's projections of the states", "program": "our DFT code", "known_error": "In our tests on 61 crystals, our DFT code and VASP agreed within 0.05 eV on a centre and 1 point on a share nine times in ten, but another choice of orbitals often changes a share by 10 to 60% of itself, and typically moves a centre by 0.1 eV, or by 0.3 for an early metal's d and 0.7 for a metal's p."}, "notes": ["Our DFT code projects the states on free atoms' orbitals, made orthogonal by Löwdin's method, and our own script averages over energy, so counts and shares are approximate.", "A shell's centre is the mean energy of the middle 80% of its filled states, over all its element's atoms, and its marks are the means around their 10% and 90% points. Its count includes its share of the bonds, so a formally empty shell has one too.", "What a shell has below the lowest energy that is counted, as in the 2s bands of N, O and F, is left out, so its count can be short.", "r²SCAN puts Gd's filled 4f states about 3 eV too high, and its empty ones too low.", "Energies are from the valence-band top, and states are counted down to −12 eV, or −17 for Cs 5p. A shell may have gaps between its marks, so its centre is a mean and needn't be a level. Weight in a distant band can pull a mark far out, and the centre too.", "The shares of the highest filled and the lowest empty state are means over any states that are degenerate with them. Those within 0.3 eV can differ, since a flatter band nearby can outweigh that state.", "The rest of the states lies in shells that aren't named, such as most elements' outer s, or in no orbital, as between the atoms. Most metals' empty p shells aren't projected on, so their neighbours' counts and shares take in part of that weight.", "The empty d shell of Cs isn't projected on, so the other atoms' shares take in part of that weight.", "The d shell of Gd is wide enough to take in part of the neighbours' states, so its weight in the filled states can be too high.", "These states are calculated without spin–orbit coupling, which would split Cs 5p and Gd 4f.", "The remaining notes are on the crystal's structure and ground state.", "In a wide-gap oxide of Ti, V, Nb, Ta, Mo or W, the gap in r²SCAN is typically 0 to 15% below the measured edge of absorption, by our tests.", "r²SCAN can choose the wrong magnetic order, or give one to a crystal that really has none."], "caution": "The crystal's structure or ground state is in some doubt; see the notes after the results.", "structure": {"cell": {"a": 9.663, "b": 5.067, "c": 8.094, "beta": 92.84}, "sites": [["Cs", "2e", 0, 0.0563, 0.25], ["Gd", "2f", 0.5, 0.9986, 0.25], ["Mo", "4g", 0.3044, 0.4792, 0.4881], ["O", "4g", 0.1409, 0.3851, 0.9762], ["O", "4g", 0.3134, 0.2656, 0.6625], ["O", "4g", 0.3138, 0.2624, 0.3162], ["O", "4g", 0.4324, 0.2528, 0.9961]], "relaxed_in": "r²SCAN", "starting_structure": "a calculated one from the Materials Project"}, "values": {"filled_shells": {"Cs 5p": {"electrons_per_atom": 6.0, "centre_eV": -5.91, "lower_mark_eV": -6.3, "upper_mark_eV": -5.1}, "Gd 5d": {"electrons_per_atom": 1.1, "centre_eV": -2.88, "lower_mark_eV": -4.4, "upper_mark_eV": -0.9}, "Gd 4f": {"electrons_per_atom": 7.1, "centre_eV": -2.12, "lower_mark_eV": -2.6, "upper_mark_eV": -1.5}, "Mo 4d": {"electrons_per_atom": 3.4, "centre_eV": -3.7, "lower_mark_eV": -4.4, "upper_mark_eV": -2.6}, "O 2p": {"electrons_per_atom": 4.8, "centre_eV": -1.98, "lower_mark_eV": -4.1, "upper_mark_eV": -0.5}}, "shares_within_0.3_eV_of_the_valence_band_top_percent": {"O 2p": 96, "Gd 4f": 1, "Gd 5d": 1, "Mo 4d": 1, "the rest": 2}, "shares_within_0.3_eV_of_the_conduction_band_bottom_percent": {"Mo 4d": 55, "O 2p": 30, "Gd 5d": 5, "Gd 4f": 4, "the rest": 6}, "shares_of_the_highest_filled_state_percent": {"O 2p": 97, "Gd 4f": 1, "the rest": 2}, "shares_of_the_lowest_empty_state_percent": {"Mo 4d": 56, "O 2p": 25, "Gd 5d": 13, "Gd 4f": 1, "the rest": 5}}, "ground_state": {"method": "r²SCAN", "program": "our DFT code", "energy_above_hull_meV_per_atom": 0, "magnetic_order": "antiferromagnetic", "kind_of_order_is_decided_in_this_method": false}, "notes_on_the_results": {"notes": ["The highest energy at which Cs 5p holds most of the states is −5.54 eV, and the next band begins 0.65 eV above that.", "The remaining notes are on the crystal's structure and ground state.", "Learned potentials relaxed some other structures of this formula and put them higher, and DFT didn't calculate them, so one may still be lower.", "The magnetic order is undecided, since the lowest states are too close to rank with confidence."]}, "run_times": {"this_property": ["Our DFT code, r²SCAN single point with density of states (24 atoms, 45 k-points, 462-point k-mesh for the density of states, spin-polarised): 3.1 min on 16 vCPUs (AMD EPYC)."]}}